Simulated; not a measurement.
{"step": "Si–H + H on an anion → bare Si + H₂, in a cell of charge +1", "site": "a dangling bond on Si, backed by one Ge, one O and one Si", "place": "0.6 Å into the Si₀.₇₅Ge₀.₂₅ from interface 1, the upper (001) face of Si₀.₇₅Ge₀.₂₅ under SiO₂", "stack": "HfO₂/SiO₂ on Si₀.₇₅Ge₀.₂₅(001)", "series": ["H that takes the H off one passivated site (at H102, a dangling bond on Si, backed by one Ge, one O and one Si) in a stack of HfO₂/SiO₂ on Si₀.₇₅Ge₀.₂₅(001), by that H", "the step X–H + H on an anion → bare X + H₂, in a cell of charge +1 (X is the site's own atom), at the dangling bonds in a stack of HfO₂/SiO₂ on Si₀.₇₅Ge₀.₂₅(001)", "X–H + H on an anion → bare X + H₂, in a cell of charge +1 (X is the site's own atom), at the dangling bond that H102 leaves in a stack of HfO₂/SiO₂ on Si(001), and in stacks of the same bonding, by the channel's share of Ge"], "model": "The clean cell has 289 atoms and is 10.9 × 10.9 Å in the plane. It repeats 16 Å of Si₀.₇₅Ge₀.₂₅, 6 Å of amorphous SiO₂, 10 Å of amorphous HfO₂ and 6 Å of amorphous SiO₂, with no vacuum. The cell is a periodic stack of 16 Å of Si₀.₇₅Ge₀.₂₅(001), at Si's r²SCAN lattice in the plane, and 10 Å of amorphous HfO₂, of about 9.5 g/cm³, with 6 Å of amorphous SiO₂ between them on each side. The alloy is ordered, and its outermost plane on each face is all Si. The channel's two faces have 24 Si–O and 4 Si–H bonds, and 2 Si–Si between their own atoms. The film has just enough oxygen to close every shell. The learned potentials NEP89 and PET-MAD melted the film and cooled it over about 160 ps, with restraints that kept the faces' chosen bonds, the layers and a small dipole, and kept it from crystallising. It was chosen from several such quenches for a clean gap and a weak field in the channel, in r²SCAN, as HfO₂/SiO₂ on Si(001), whose elements were then changed. r²SCAN made and undid 12 defects in it, to let it settle, and relaxed its atoms and its period. A real interface has many local structures, and this is only one model.", "method": "Plane-wave PAW DFT in our DFT code, with waves that fade out about a cutoff of 510 eV and end at 561, the one k-point (¼, ¼, ¼) and 0.01 eV of Gaussian smearing. A model of springs sketched routes for this step, with its possible partners and the sides from which they meet. A learned potential followed those, and proposed 4 routes. The meta-GGA r²SCAN took a single point at each one's top, and relaxed the ends of the lowest 3, with all atoms free in a fixed lattice. It ran a climbing-image nudged elastic band of five inner images on 2 of them, and the one with about the lowest top is given, with a preference for the named bonds and for low ends. The screened hybrid HSE06 then relaxed that route's ends and band again. The values in the double range-separated hybrid HISS are single points on HSE06's structures. A charge's periodic images are removed by this study's own solution of Komsa and Pasquarello's model for layered dielectrics. A band edge is the bulk's in the same functional, lined up by the potential in its layer. Every functional's start, top and end were solved with a search for lower electronic states. This is one step at one site of one model, and another mechanism can be lower. The energies have no vibrations, tunnelling or temperature.", "known_errors": "Against 10 measured activation energies of H₂'s reaction with dangling bonds and of the H's loss, with zero-point terms, HSE06 was 0.35 eV off on average (16% of their size). That missed our marks, but beat predicting no change between like cases. The others' mean misses were: HISS 0.36 eV (17%), r²SCAN 0.39 eV (18%). At the Si and Ge of a channel, its barriers counted from H₂ in the gas were on average 0.33 eV too low (21%), and its energies to free an H atom 0.48 eV too high (18%). Some of the measured barriers count from H₂ dissolved in the oxide, which could move that first error by 0.1 eV (6%) either way. Those are all in Si, SiGe, SiC or SiO₂, and no other material's, passivant's or step's energy was checked. This stack's HSE06 barrier for holes from amorphous HfO₂ into amorphous SiO₂, as a mean over its interfaces, is 0.54 eV (53%) under the median of 2 laboratories' measurements. In 162 cases drawn at random, a wider search from another seed found a top over 0.1 eV lower in r²SCAN for 11, by up to 1.05 eV (65% of its barrier). In 124 cases, VASP's r²SCAN barrier on the same structures differed by 0.01 eV on average (0.9%). A site alone was relaxed once from the clean stack's structure, with no search for lower forms. ", "notes": ["In r²SCAN another route's start, with the reactants placed otherwise, lies 0.08 eV under this one's, so the barrier from there is that much higher."], "conventions": "The reaction energy is the end's less the start's. Each is this route's own local minimum, with the reactants or the products side by side, and their lowest form can lie well under it. Atoms keep their numbers in the clean stack, but for added ones and the site's own H, which follow those, and z runs across the layers. Each near atom is given in one periodic image, so a bond may cross the cell's edge. An IAO charge is an atom's charge in our DFT code's intrinsic atomic orbitals. This thin cell's gap is wider than the bulk's, so it can hold a carrier on atoms that it would leave in a thick layer.", "bonds_in_HSE06": {"broken": ["Si91–H290", "O129–H291"], "formed": ["H290–H291"]}, "barrier_eV": {"HSE06": 0.25, "HISS": 0.32, "r²SCAN": 0.17}, "reverse_barrier_eV": {"HSE06": 0.25, "HISS": 0.24, "r²SCAN": 0.3}, "reaction_energy_eV": {"HSE06": 0.0, "HISS": 0.07, "r²SCAN": -0.13}, "eV over the neutral dangling bond alone, H₂ in the gas and a hole at the valence edge of Si₀.₇₅Ge₀.₂₅": {"start": {"HSE06": -0.18, "HISS": -0.37, "r²SCAN": 0.16}, "top": {"HSE06": 0.06, "HISS": -0.05, "r²SCAN": 0.33}, "end": {"HSE06": -0.18, "HISS": -0.3, "r²SCAN": 0.03}}, "agreement_of_the_functionals": {"spread_of_the_barrier": "0.15 eV, or 60% of HSE06's barrier", "all_give_the_reaction_energy_one_sign": false}, "paths": {"HSE06": {"distance_along_it_angstrom": [0.0, 0.5, 0.86, 1.5, 2.04, 2.64, 3.1], "uncorrected_energy_eV": [0.0, 0.26, 0.21, 0.16, 0.12, 0.09, 0.08], "lengths_angstrom": {"Si91–H290": [1.52, 1.67, 1.82, 2.11, 2.4, 2.71, 2.91], "O129–H291": [1.02, 1.41, 1.74, 2.12, 2.4, 2.74, 3.01], "H290–H291": [1.3, 0.88, 0.8, 0.76, 0.75, 0.75, 0.75]}}, "r²SCAN": {"distance_along_it_angstrom": [0.0, 0.47, 1.26, 1.57, 2.15, 3.09, 3.14], "uncorrected_energy_eV": [0.0, 0.19, 0.09, 0.06, 0.0, -0.05, -0.05], "lengths_angstrom": {"Si91–H290": [1.53, 1.67, 2.01, 2.18, 2.52, 3.03, 3.03], "O129–H291": [1.03, 1.42, 2.04, 2.2, 2.49, 2.98, 3.01], "H290–H291": [1.27, 0.88, 0.77, 0.76, 0.75, 0.74, 0.74]}}}, "hydrogen's_vibrations_in_r²SCAN": {"moving_atoms_with_all_others_held": ["H290", "H291"], "harmonic_modes_per_cm": {"start": [682, 764, 1121, 1353, 1898, 2472], "top": [71, 557, 956, 1148, 1509, 2421], "end": [157, 214, 256, 300, 421, 4375]}, "note": "The top's unstable mode needs atoms that are held here, so it isn't among these, and the top's zero-point term keeps a mode too many.", "zero_point_energy_to_add_eV": {"barrier": {"H": -0.101, "D": -0.071}, "reverse_barrier": {"H": 0.058, "D": 0.041}, "reaction_energy": {"H": -0.159, "D": -0.113}}}, "rates": {"about": "Estimates as (kT/h) exp(−barrier/kT), with any zero-point term above, and with no entropy or tunnelling. They are for atoms that already lie as at that end, so the supply of a reactant isn't in them. A barrier under 0.15 eV has none, nor has a path with no top between its ends, or an end that is held or that lies over a dip. The isotope ratio is from the harmonic partition functions of the modes above. An error of 0.1 eV is a factor of 18 at 125 °C, and of 6 at 400 °C.", "forward at 125 °C": {"log10_per_second": {"HISS": 10.1}, "rate_over_that_with_D_for_every_moving_H": 1.8}, "forward at 400 °C": {"log10_per_second": {"HISS": 11.5}, "rate_over_that_with_D_for_every_moving_H": 1.3}, "reverse at 125 °C": {"log10_per_second": {"HSE06": 9.0, "HISS": 9.1, "r²SCAN": 8.4}, "spread_in_decades": 0.7, "rate_over_that_with_D_for_every_moving_H": 1.1}, "reverse at 400 °C": {"log10_per_second": {"HSE06": 10.8, "HISS": 10.9, "r²SCAN": 10.5}, "spread_in_decades": 0.4, "rate_over_that_with_D_for_every_moving_H": 1.2}}, "electrons_in_HSE06": {"gap of Si₀.₇₅Ge₀.₂₅, eV": 0.91, "start": {"iao_charges": {"H290": -0.16, "H291": 0.38, "Si91": 0.69, "O129": -0.76}}, "top": {"iao_charges": {"H290": -0.05, "H291": 0.23, "Si91": 0.8, "O129": -0.86}}, "end": {"iao_charges": {"H290": -0.03, "H291": 0.03, "Si91": 0.86, "O129": -0.93}, "localised orbitals over the valence edge of Si₀.₇₅Ge₀.₂₅": [{"eV": 0.74, "spin": "both", "filling": 0.0, "largest_shares": {"Si91": 0.34, "Si88": 0.06}}]}}, "ends_in_HSE06": {"start": [{"atom": "H290", "bonds_angstrom": {"Si91": 1.521}}, {"atom": "H291", "bonds_angstrom": {"O129": 1.015}}, {"atom": "Si91", "bonds_angstrom": {"H290": 1.521, "O97": 1.653, "Si88": 2.309, "Ge81": 2.327}, "bond_angles_degrees": [105.1, 105.6, 107.5, 109.5, 111.3, 117.2]}, {"atom": "O129", "bonds_angstrom": {"H291": 1.015, "Si175": 1.751, "Si217": 1.759}, "bond_angles_degrees": [105.4, 106.4, 144.1]}], "end": [{"atom": "H290", "bonds_angstrom": {"H291": 0.746}}, {"atom": "H291", "bonds_angstrom": {"H290": 0.746}}, {"atom": "Si91", "bonds_angstrom": {"O97": 1.608, "Si88": 2.286, "Ge81": 2.312}, "bond_angles_degrees": [114.7, 115.0, 123.0]}, {"atom": "O129", "bonds_angstrom": {"Si175": 1.628, "Si217": 1.64}, "bond_angles_degrees": [142.3]}]}, "near_atoms_in_HSE06_angstrom": {"start": {"H291": [-0.25, 0.06, 0.34], "H290": [0.58, -0.06, -0.65], "O129": [-0.8, 0.08, 1.2], "Si91": [-0.16, -0.68, -1.82], "Si217": [-0.48, -1.46, 1.99], "O97": [-1.24, -1.74, -1.15], "O272": [0.95, -1.9, 1.37], "Si175": [-1.23, 1.75, 1.48], "O205": [0.21, 2.44, 1.47], "O107": [-2.11, 2.18, 0.21], "Si88": [-1.31, 1.02, -2.88], "O237": [-1.81, -2.34, 1.72], "O103": [2.34, 2.81, -0.09], "O221": [-0.34, -1.07, 3.5], "Si96": [-2.79, 1.98, -1.31], "Si119": [2.49, -2.49, 1.23], "Si275": [1.17, 3.55, 0.76], "Ge81": [1.46, -1.79, -3.06], "O101": [2.91, -2.55, -0.32], "O242": [-1.99, 1.81, 2.9], "Si94": [-2.35, -2.9, -1.61], "Si90": [2.51, -3.36, -1.67], "Si92": [3.12, 2.93, -1.57], "O106": [4.98, -0.43, -0.03], "Si84": [4.1, 1.07, -2.72], "Ge80": [-2.72, -0.38, -4.24], "Ge73": [0.02, -3.2, -4.38]}, "top, those over 0.1 Å from the start": {"H291": [0.0, 0.0, 0.0], "Si91": [-0.24, -0.72, -1.89]}, "end, those over 0.1 Å from the start": {"H291": [1.84, 0.5, -0.05], "H290": [2.05, -0.05, -0.5], "O129": [-0.89, 0.05, 1.13], "Si91": [-0.33, -0.79, -2.01], "Si217": [-0.52, -1.37, 1.86], "O97": [-1.32, -1.81, -1.24], "Si175": [-1.2, 1.62, 1.44], "Si94": [-2.45, -2.99, -1.62]}}, "other_routes_in_r²SCAN": ["Its top lies 0.12 eV over the given one's."], "run_times": ["r²SCAN relaxation in our DFT code (289 atoms): 197 s on 16 vCPUs (AMD EPYC).", "r²SCAN single point with a search for lower states in our DFT code, 5 runs (288 to 290 atoms): 242 to 692 s each on 32 vCPUs (AMD EPYC, Intel Xeon).", "sketches of the reaction's routes from a model of springs: 3 s on 2 vCPUs (AMD EPYC).", "searches for saddles and their ends with a learned potential, and not DFT (290 atoms): 26 s on one shared H100.", "r²SCAN single point in our DFT code, 4 runs (290 atoms): 76 to 104 s each on 16 vCPUs (AMD EPYC, Intel Xeon).", "r²SCAN relaxation of a reaction's end in our DFT code, 6 runs (290 atoms): 175 to 233 s each on 16 vCPUs (AMD EPYC, Intel Xeon).", "r²SCAN elastic band in our DFT code, 2 runs (290 atoms): 931 to 1,185 s each on 32 vCPUs (AMD EPYC, Intel Xeon).", "r²SCAN relaxation of a reaction's end in our DFT code (288 atoms): 295 s on 32 vCPUs (Intel Xeon).", "HSE06 relaxation in our DFT code (289 atoms): 642 s on 32 vCPUs (AMD EPYC).", "HSE06 single point with a search for lower states in our DFT code, 5 runs (288 to 290 atoms): 63 to 87 s each on one H200.", "HSE06 relaxation of a reaction's end in our DFT code, 3 runs (288 to 290 atoms): 20 to 37 s each on one H200.", "HSE06 elastic band in our DFT code (290 atoms): 179 s on one H200.", "HISS single point with a search for lower states in our DFT code, 4 runs (288 to 290 atoms): 80 to 100 s each on one H200.", "HISS single point with a search for lower states in our DFT code (289 atoms): 105 s on one H100.", "r²SCAN displacements of hydrogen in our DFT code, 3 runs (290 atoms): 634 to 855 s each on 16 vCPUs (AMD EPYC)."]}